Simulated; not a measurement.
{"formula": "Li5MnO4", "space_group": "P-1", "property": "magnetic ground state among collinear orders", "method": {"name": "r²SCAN+U (U = 1.7 eV on Mn)", "program": "dft", "known_error": "On oxides and halides with a U in our tests, it told rightly whether a magnet has a net moment or is an antiferromagnet in 158 of 184, missed measured ordered moments by 0.3 μB on average, and gave an order to 10 of 11 that really have none. Its competing phases and elements may have used any of our builds. Put on one zero, their energies agreed within 0.13 meV per atom in nine of ten, but about one magnetic run in fifty ended in another state."}, "notes": ["The moments are spins alone, and a site's is that within a sphere whose radius is about 0.4 of its atom's shortest bond.", "A label such as O1 counts that element's sites, in the structure's order.", "In our tests on oxides, the gap in r²SCAN with a U missed measured ones by 0.5 eV on average, and was about as often too wide as too narrow."], "caution": "Some of these results are doubtful; see the notes after them.", "values": {"magnetic_order": "antiferromagnetic", "kind_of_order_is_decided_in_this_method": true, "net_moment_μB_per_formula_unit": 0.0, "site_moments_μB": {"Mn": [3.32, -3.32], "O1": [0.04, -0.04]}, "list_of_orders": [{"order": "the ground state's order (spins opposed in all of the Mn–Mn pairs at 3.26 Å, all at 5.10 Å and none at 5.22 Å)", "energy_meV_per_magnetic_atom": -10.3}, {"order": "spins opposed in all of the Mn–Mn pairs at 3.26 Å, none at 5.10 Å and none at 5.22 Å", "energy_meV_per_magnetic_atom": -10.2}, {"order": "spins opposed in all of the Mn–Mn pairs at 3.26 Å, none at 5.10 Å and all at 5.22 Å", "energy_meV_per_magnetic_atom": -9.5}, {"order": "spins opposed in all of the Mn–Mn pairs at 3.26 Å, all at 5.10 Å and all at 5.22 Å", "energy_meV_per_magnetic_atom": -9.3}, {"order": "parallel spins", "energy_meV_per_magnetic_atom": 0}]}, "structure": {"cell": {"a": 3.26, "b": 5.099, "c": 5.218, "alpha": 85.23, "beta": 82.85, "gamma": 83.74}, "sites": [["Li", "1a", 0, 0, 0], ["Li", "2i", 0.0091, 0.6247, 0.671], ["Li", "2i", 0.4816, 0.6562, 0.1549], ["Mn", "1f", 0.5, 0, 0.5], ["O", "2i", 0.0627, 0.2335, 0.6731], ["O", "2i", 0.4657, 0.7498, 0.8006]], "relaxed_in": "r²SCAN+U (U = 1.7 eV on Mn)", "starting_structure": "a guess, made by putting other elements into another crystal's structure, and relaxing or resizing it with learned potentials"}, "ground_state": {"method": "r²SCAN+U", "program": "dft", "energy_above_hull_meV_per_atom": 14}, "notes_on_the_results": {"notes": ["By their coarse meshes of k-points, the list's energies can be several meV off.", "Spins are opposed in all of the Mn–Mn pairs at 3.26 Å. The spins form alternating (110) layers, 2.8 Å apart.", "This is the lowest state found from nine collinear starts. The list's distances and energies, per Mn, are from rougher runs with fewer k-points, on the structure relaxed from parallel spins. With the two compared states relaxed and with the full k-points, this state lies 10.3 meV per Mn below parallel spins. The list leaves out further states, from −5.6 up.", "The electrons with a U may settle in several states, and this is the lowest that a search found in this cell."]}}